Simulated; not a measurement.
{"formula": "LaScO3", "space_group": "Pnma", "property": "relaxed structure and ground state", "method": {"name": "AM05", "program": "VASP 6.6.1", "in_general": "The crystal is relaxed with density functional theory in VASP, a plane-wave PAW code, using AM05, a GGA functional, with spin. DFT starts from a learned potential's guess (PET-MAD or PET-OMat) where that lies near the starting structure, and from the starting structure too where the guess goes far. A few collinear magnetic orders are tried wherever a moment survives, and the relaxation keeps the starting symmetry unless such an order lowers it. All this is at 0 K, for perfectly ordered crystals, without zero-point energy, spin–orbit coupling, a Hubbard U or long-range dispersion forces. VASP gives the energies, forces and stresses, and our own optimiser moves the atoms and the cell, with the stress corrected for the finite cutoff."}, "structure": {"cell": {"a": 5.771, "b": 8.054, "c": 5.642}, "sites": [["La", "4c", 0.0458, 0.25, 0.4879], ["Sc", "4a", 0, 0, 0], ["O", "4c", 0.4656, 0.25, 0.601], ["O", "8d", 0.2038, 0.554, 0.704]], "relaxed_in": "AM05", "starting_structure": "a measured one from the Crystallography Open Database", "before_relaxation": {"space_group": "Pnma", "cell": {"a": 5.791, "b": 8.095, "c": 5.68}, "sites": [["La", "4c", 0.0428, 0.25, 0.49], ["Sc", "4a", 0, 0, 0], ["O", "4c", 0.4723, 0.25, 0.5968], ["O", "8d", 0.2042, 0.5521, 0.7073]]}}, "values": {"volume_Å3_per_atom": 13.11, "density_g_per_cm3": 5.87, "band_gap_eV": 3.93, "least_direct_gap_eV": 3.93, "magnetic_order": "none"}, "measured": ["Measured at an unlisted temperature: a = 5.791 Å, b = 8.095 Å and c = 5.680 Å (Liferovich and Mitchell, Journal of Solid State Chemistry 177, 2188, 2004; COD 1532823). The relaxed volume is 1.5% smaller. In the measured cell, the relaxed fractional coordinates put every atom within 0.05 Å of its measured place."], "notes_on_the_results": {"notes": ["Relaxed LaScO₃: space group Pnma, 20 atoms in the primitive cell, 13.11 Å³ per atom, 5.87 g/cm³", "Neighbours: La has 8 O at 2.37 to 2.88 Å [2 more O at 3.35 to 3.41 Å]. Sc has 6 O (2 at 2.09, 2 at 2.10 and 2 at 2.11 Å) [ScO₆ octahedron]. O1 has 2 Sc at 2.10 Å (147° apart) and 2 La at 2.37 and 2.51 Å. O2 has 2 Sc at 2.09 and 2.11 Å (148° apart) and 3 La (1 at 2.40, 1 at 2.67 and 1 at 2.88 Å). The shortest La–Sc distance is 3.31 Å and La–La 3.94 Å.", "Elemental O couldn't be calculated in AM05, so there is no formation energy.", "Magnetism: no moments survive from a start with parallel spins.", "Band gap (AM05): 3.93 eV, direct, at Γ."]}, "run_times": {"this_calculation": ["VASP, AM05 single point, 2 runs (20 atoms): 76 s (24 k-points, spin-polarised, light settings) and 2.1 min (90 k-points) on 32 vCPUs.", "The learned potential PET-OMat, finite-difference Hessian to precondition DFT's relaxation (20 atoms): 13 s on 4 vCPUs (AMD EPYC).", "VASP, AM05 relaxation (20 atoms, 24 k-points, 3 steps): 3.2 min on 32 vCPUs (AMD EPYC).", "VASP, AM05 single point with band energies (20 atoms, 36 k-points, bands at 106 k-points): 9.7 min on 32 vCPUs (AMD EPYC).", "Together these used 8.8 vCPU-hours."]}}